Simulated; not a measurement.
{"formula": "SnIrSe3", "space_group": "P2_1/m", "property": "plasma frequency and Fermi velocity", "method": {"name": "r²SCAN+rVV10", "program": "The DFT code and BoltzTraP2 26.3.1", "known_error": "In our tests on 28 metals, its plasma frequencies missed the measured ones by 13% in the median and were mostly too high, most of all in the magnets Fe and FeSn, at 1.7 and 2.6 times the measured."}, "notes": ["BoltzTraP2 interpolated the bands from 234 irreducible k-points. The sums over the Fermi surface are at 300 K, without spin–orbit coupling. The plasma frequency is Drude's, unscreened. All electrons are taken to have one mean free path λ, which isn't calculated. Correlations that make electrons heavier are left out."], "values": {"plasma_frequency_eV": 1.77, "rms_fermi_velocity_1e5_m_per_s": 2.82, "resistivity_times_mean_free_path_1e-16_ohm_m2": 46.5, "lowest_plasma_frequency_eV": 1.42, "highest_plasma_frequency_eV": 2.13, "resistivity_times_mean_free_path_along_best_axis_1e-16_ohm_m2": 33.0, "resistivity_times_mean_free_path_along_worst_axis_1e-16_ohm_m2": 66.3}, "structure": {"cell": {"a": 6.695, "b": 3.798, "c": 9.037, "beta": 91.64}, "sites": [["Sn", "2e", 0.0813, 0.25, 0.2005], ["Ir", "2e", 0.4202, 0.25, 0.8243], ["Se", "2e", 0.1152, 0.25, 0.6574], ["Se", "2e", 0.4455, 0.25, 0.3249], ["Se", "2e", 0.6993, 0.25, 0.0174]], "relaxed_in": "r²SCAN+rVV10", "starting_structure": "a calculated one from the Alexandria database"}, "ground_state": {"method": "r²SCAN+rVV10", "program": "dft", "energy_above_hull_meV_per_atom": 101, "magnetic_order": "none"}, "notes_on_the_results": {"notes": ["The plasma frequency is 2.13 eV along b, 1.68 at 16° from the normal to the ab plane and 1.42 at 16° from a, with a root mean square of 1.77. On their own k-mesh, these sums have 0.35 states per eV and atom at the Fermi level.", "The resistivity times λ is 33.0 × 10⁻¹⁶ Ω m² along b, 52.3 at 8° from the normal to the ab plane and 66.3 at 8° from a, with a harmonic mean of 46.5."]}, "run_times": {"this_property": ["r²SCAN+rVV10 single point with band energies, 3 runs (10 atoms, 210 k-points): from 17 s (bands at 95 k-points) to 42 s (bands at 320 k-points) on 16 vCPUs (Intel Xeon), summing to 89 s.", "BoltzTraP2, band interpolation and Boltzmann transport, 2 runs (10 atoms, 3 bands): 2 s (95 irreducible k-points) and 3 s (234 irreducible k-points) on 4 vCPUs (AMD EPYC).", "Together these used 24 vCPU-minutes."]}}